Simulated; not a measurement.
{"formula": "Cs2U3S8", "space_group": "C2/m", "property": "refractive index and optical absorption", "method": {"name": "r²SCAN+rVV10 by independent particles, moved to HSE06's gap, without excitons, local fields, phonons or spin–orbit coupling", "program": "dft", "known_error": "We have no test on magnets, and in our tests on 54 other crystals with direct gaps over 1.2 eV, it missed the refractive index measured below the gap by 3% on average."}, "notes": ["Spin–orbit coupling, which is left out, splits a partly filled f shell, and may change the gap and this spectrum markedly.", "The onsets share the error of HSE06's gap. We have no test on such magnets, and in our tests on four magnetic dioxides of actinides HSE06 missed the measured gap by 0.3 eV on average.", "Coordinates of k are in the reciprocal axes of the conventional cell.", "The remaining notes are on the crystal's structure and ground state.", "A partly filled 5f shell has several states in r²SCAN, and a calculation can end in one that is up to 0.1 eV per atom above the lowest, with another gap and another ranking of the magnetic orders.", "The ground state's moments on uranium are the spins alone, without the orbital moments that spin–orbit coupling brings. The real moments on uranium, and their order, may be quite different, or they may vanish.", "r²SCAN puts the filled 5f levels of uranium too high and the empty ones too low, so the real gap may be much wider than r²SCAN's.", "The ground state's two gaps alone don't show whether spin–orbit coupling has inverted the bands.", "r²SCAN+rVV10 can choose the wrong magnetic order, or give one to a crystal that really has none."], "caution": "Some of these results are doubtful; see the notes after them.", "values": {"refractive_index_at_long_wavelengths": 3.0, "electronic_permittivity": 9.03, "refractive_index_at_589_nm": 2.66, "refractive_index_at_589_nm_by_polarisation": {"perpendicular to the bc plane": 2.33, "along b": 2.77, "along c": 2.86}, "birefringence_at_long_wavelengths": 1.942, "birefringence_at_589_nm": 0.525, "abbe_number": null, "onset_of_direct_absorption_at_1_per_μm_eV": 0.52, "onset_above_band_gap_eV": 0.0, "onset_of_direct_absorption_at_10_per_μm_eV": 0.53, "direct_absorption_at_589_nm_per_μm": 1.6, "efficiency_of_an_ideal_solar_cell_0.5_μm_thick_by_direct_absorption_percent": 11.1}, "structure": {"cell": {"a": 16.423, "b": 8.114, "c": 6.945, "beta": 107.65}, "sites": [["Cs", "4i", 0.2681, 0, 0.8327], ["U", "2a", 0, 0, 0], ["U", "4h", 0, 0.2588, 0.5], ["S", "4i", 0.0888, 0, 0.3939], ["S", "4i", 0.4008, 0, 0.5322], ["S", "8j", 0.0876, 0.2234, 0.8844]], "relaxed_in": "r²SCAN+rVV10", "starting_structure": "a calculated one from the Open Quantum Materials Database"}, "ground_state": {"method": "r²SCAN+rVV10", "program": "dft", "energy_above_hull_meV_per_atom": 38, "magnetic_order": "ferrimagnetic"}, "notes_on_the_results": {"notes": ["Every transition is moved up by 0.35 eV, which makes the least direct gap 0.52 eV, as in HSE06. That is also its band gap.", "The transition across r²SCAN+rVV10's least direct gap, at the zone-boundary point k = (0.5, 0.5, −0.5), is weak: its Kane energy 2|p|²/m is 0.21 eV, as a mean over polarisations. No transition at that point up to 3.0 eV higher has a mean Kane energy of 1 eV. But absorption is strong just above that gap, so the transition across the least direct gap doesn't describe the edge.", "Some polarisation reaches 1 per μm at 0.52 eV, and at 2.21 eV all of them do, a spread of 1.69 eV. The first polarisation lies along b and the last at 34° from a, 90° apart. In between, the strongest absorption falls back to 0.59 per μm, at 1.38 eV.", "Up to 8 eV, the mean ε₂, smoothed by 0.1 eV, has peaks of 11 at 0.6 eV, 4.4 at 2.8 eV, 4.5 at 4.9 eV and 4.4 at 6.2 eV.", "Light of 589 nm lies above the direct gap, so the index there is the real part of a complex one, which we haven't tested and which can change fast with the wavelength. The mean index rises by 0.4360 from 656 to 486 nm, for an Abbe number of 3.8, which doesn't count, since the crystal absorbs at or near those wavelengths.", "Sunlight (AM1.5G) offers 66.2 mA/cm² above the band gap of 0.52 eV, of which a film 500 nm thick on a mirror, with no reflection at its front, absorbs 48.0. With only the radiative loss of a perfect absorber with that gap, a film's efficiency would be 11.1%. That is as uncertain as the absorption near the edge.", "The shift exceeds the gap that it corrects, so the strength of the absorption near the edge is uncertain. Where that absorption is strong, the index is uncertain too, even at long wavelengths. In a magnet one shift for all transitions is crude, and those within an ion's own shell, which colour many such crystals, are missing. With uranium, spin–orbit coupling could lower the edge by anything from almost nothing to about 1.2 eV, and no value from this spectrum is corrected for that. If p, d or f levels of uranium form a band edge, spin–orbit coupling mixes them, which can brighten a weak or forbidden transition, though not one that parity forbids, and can shrink the spread between polarisations. r²SCAN+rVV10 misplaces the f levels of uranium, so the transitions from or to them are unreliable.", "The remaining notes are on the crystal's structure and ground state.", "Against the structure on which the magnetic orders were first compared, the lowest one's relaxation shifts atoms by up to 0.06 Å."]}, "run_times": {"this_property": ["HSE06 single point with band energies, 2 runs (13 atoms, 24 k-points, spin-polarised): 8.3 min (bands at 5 k-points) and 13 min (bands at 7 k-points) on 16 vCPUs (Intel Xeon).", "HSE06 single point with band energies (13 atoms, 24 k-points, bands at 5 k-points, spin-polarised): 9.0 min on 32 vCPUs (Intel Xeon).", "PBEsol+U single point, 8 runs (13 atoms, 9 k-points, spin-polarised): 28 s to 3.5 min each on 4 vCPUs (Intel Xeon), summing to 12 min.", "PBEsol+U search for the lowest filling of the orbitals (13 atoms, 9 k-points, spin-polarised, light settings): 2.7 min on 4 vCPUs (Intel Xeon).", "r²SCAN+rVV10 single point with independent-particle optics, 2 runs (13 atoms, 84 k-points, spin-polarised): 3.2 min (1 k-point for the optics, 54 empty bands) and 10 min (112 empty bands, k·p interpolation between the k-points) on 16 vCPUs.", "Together these used 15 vCPU-hours."]}}